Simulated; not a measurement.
{"formula": "C5H6OS2", "space_group": "P2_1/c", "property": "orbital make-up of the electronic states", "method": {"name": "r²SCAN+rVV10, with Löwdin's projections of the states", "program": "our DFT code", "known_error": "In our tests on 61 crystals, our DFT code and VASP agreed within 0.05 eV on a centre and 1 point on a share nine times in ten, but another choice of orbitals often changes a share by 10 to 60% of itself, and typically moves a centre by 0.1 eV, or by 0.3 for an early metal's d and 0.7 for a metal's p."}, "notes": ["Our DFT code projects the states on free atoms' orbitals, made orthogonal by Löwdin's method, and our own script averages over energy, so counts and shares are approximate.", "A shell's centre is the mean energy of the middle 80% of its filled states, over all its element's atoms, and its marks are the means around their 10% and 90% points. Its count includes its share of the bonds, so a formally empty shell has one too.", "What a shell has below the lowest energy that is counted, as in the 2s bands of N, O and F, is left out, so its count can be short.", "Energies are from the valence-band top, and states are counted down to −12 eV. A shell may have gaps between its marks, so its centre is a mean and needn't be a level. Weight in a distant band can pull a mark far out, and the centre too.", "The shares of the highest filled and the lowest empty state are means over any states that are degenerate with them. Those within 0.3 eV can differ, since a flatter band nearby can outweigh that state.", "The rest of the states lies in shells that aren't named, such as most elements' outer s, or in no orbital, as between the atoms.", "The remaining notes are on the crystal's structure and ground state.", "In a crystal of molecules, the gap in r²SCAN+rVV10 was typically 35 to 45% narrower than by G₀W₀ in our tests."], "structure": {"cell": {"a": 3.802, "b": 12.034, "c": 13.242, "beta": 89.87}, "sites": [["C", "4e", 0.0324, 0.1059, 0.0754], ["C", "4e", 0.0862, 0.1848, 0.5988], ["C", "4e", 0.0606, 0.648, 1.0002], ["C", "4e", 0.1268, 0.2095, 0.1307], ["C", "4e", 0.3778, 0.1671, 0.7794], ["H", "4e", 0.1009, 0.6246, 0.4952], ["H", "4e", 0.143, 0.1108, 0.4521], ["H", "4e", 0.139, 0.5529, 0.3788], ["H", "4e", 0.1756, 0.7173, 0.0414], ["H", "4e", 0.2672, 0.0572, 0.0581], ["H", "4e", 0.2646, 0.5851, 0.989], ["O", "4e", 0.4902, 0.6339, 0.6429], ["S", "4e", 0.2264, 0.0802, 0.6808], ["S", "4e", 0.3088, 0.1913, 0.2502]], "relaxed_in": "r²SCAN+rVV10", "starting_structure": "a measured one from the Crystallography Open Database"}, "values": {"filled_shells": {"C 2p": {"electrons_per_atom": 2.8, "centre_eV": -5.22, "lower_mark_eV": -8.8, "upper_mark_eV": -1.9}, "H 1s": {"electrons_per_atom": 0.7, "centre_eV": -5.25, "lower_mark_eV": -9.7, "upper_mark_eV": -3.0}, "O 2p": {"electrons_per_atom": 4.6, "centre_eV": -4.05, "lower_mark_eV": -7.2, "upper_mark_eV": -1.0}, "S 3p": {"electrons_per_atom": 3.9, "centre_eV": -3.51, "lower_mark_eV": -8.1, "upper_mark_eV": -0.9}}, "shares_within_0.3_eV_of_the_valence_band_top_percent": {"C 2p": 48, "S 3p": 31, "O 2p": 14, "H 1s": 6, "the rest": 1}, "shares_within_0.3_eV_of_the_conduction_band_bottom_percent": {"C 2p": 38, "S 3p": 24, "O 2p": 16, "H 1s": 3, "the rest": 19}, "shares_of_the_highest_filled_state_percent": {"C 2p": 49, "S 3p": 30, "O 2p": 14, "H 1s": 6, "the rest": 1}, "shares_of_the_lowest_empty_state_percent": {"C 2p": 40, "S 3p": 20, "O 2p": 19, "H 1s": 2, "the rest": 18}}, "ground_state": {"method": "r²SCAN+rVV10", "program": "our DFT code", "energy_above_hull_meV_per_atom": 149, "magnetic_order": "none"}, "notes_on_the_results": {"notes": ["The remaining notes are on the crystal's structure and ground state.", "Its volume ends 5% smaller than in the measured structure from which it began. The calculation leaves out thermal and zero-point expansion."]}, "run_times": {"this_property": ["Our DFT code, r²SCAN+rVV10 single point with density of states (56 atoms, 63 k-points, 375-point k-mesh for the density of states): 93 s on 16 vCPUs (AMD EPYC)."]}}